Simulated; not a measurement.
{"formula": "CsCuOsBr6", "space_group": "P312", "property": "magnetic ground state among collinear orders", "method": {"name": "r²SCAN+rVV10", "program": "dft", "known_error": "On insulators without a U in our tests, it told rightly whether a magnet has a net moment or is an antiferromagnet in 124 of 135, missed measured ordered moments by 0.4 μB on average, and gave an order to 9 of 22 that really have none. Its competing phases and elements may have used any of our builds. Put on one zero, their energies agreed within 0.13 meV per atom in nine of ten, but about one magnetic run in fifty ended in another state."}, "notes": ["The moments are spins alone, and a site's is that within a sphere whose radius is about 0.4 of its atom's shortest bond. That holds only a third to three quarters of a 4d or 5d ion's spin.", "The values with spin–orbit coupling rest on a further run, with no atom moved and the spins started along c. All the others leave it out.", "r²SCAN binds monovalent Cu in halides too weakly against divalent Cu and the metal, by 0.3 to 0.5 eV for each Cu atom in our tests against measurement. So it makes the real CuCl, CuBr and CuI unstable, and halides with less Cu too stable.", "Without a U, the gap in r²SCAN+rVV10 of a compound with moments on an open d shell can be several times too narrow.", "The magnetic orders were compared without spin–orbit coupling, which is strong on Os, and can change which is lowest."], "caution": "Some of these results are doubtful; see the notes after them.", "structure": {"cell": {"a": 6.558, "c": 8.165}, "sites": [["Cs", "1a", 0, 0, 0], ["Cu", "1d", "1/3", "2/3", 0.5], ["Os", "1f", "2/3", "1/3", 0.5], ["Br", "6l", 0.3639, 0.0123, 0.6732]], "relaxed_in": "r²SCAN+rVV10", "starting_structure": "a calculated one from the Alexandria database"}, "values": {"magnetic_order": "ferromagnetic", "kind_of_order_is_decided_in_this_method": false, "net_moment_μB_per_formula_unit": 2.0, "magnetisation_T": 0.077, "site_moments_μB": {"Cu": 0.32, "Os": 0.94, "Br": 0.06}, "with_spin_orbit": {"sizes_of_spin_moments_μB": {"Cu": 0.31, "Os": 0.85}, "net_spin_moment_μB_per_formula_unit": 1.85}, "without_it_on_the_same_k_points": {"sizes_of_spin_moments_μB": {"Cu": 0.33, "Os": 0.94}, "net_spin_moment_μB_per_formula_unit": 2.0}, "list_of_orders": [{"order": "spins opposed in none of the Cu–Os pairs at 3.79 Å and all of the Cu–Cu pairs at 8.16 Å", "energy_meV_per_magnetic_atom": -0.5}, {"order": "parallel spins", "energy_meV_per_magnetic_atom": 0}, {"order": "spins opposed in 1/3 of the Cu–Os pairs at 3.79 Å and none of the Cu–Cu pairs at 8.16 Å", "energy_meV_per_magnetic_atom": 47}]}, "ground_state": {"method": "r²SCAN+rVV10", "program": "dft", "energy_above_hull_meV_per_atom": 116}, "notes_on_the_results": {"notes": ["By their coarse meshes of k-points, the list's energies can be several meV off.", "The magnetic order is undecided, since the lowest states are too close to rank with confidence. One of them has opposed spins and no net moment, and the values are for another.", "No state is clearly lower than this one, of those found from 13 collinear starts. The list's distances and energies, per Os, are from rougher runs with fewer k-points, on the structure relaxed from parallel spins. With the full k-points, and relaxed only where that promised a gain, the best other state lies 0.3 meV per Os lower. That is so slight that parallel spins are shown by convention. The list leaves out further states, from +47 up."]}}